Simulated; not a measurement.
{"series": "Ions by the loss of X from MoO2X, in the gas", "what_changes": "the ligand X", "about": "These values are gathered from the members' own records, and the series may have further members that aren't given here. A pair of members is compared in the methods that have both. The methods disagree on it if two put it in opposite orders, each by more than any stated margin, and it's otherwise too close to tell if one is within that margin. Signs are counted likewise. A percentage is null where the mean size is within the margin. Agreement between methods doesn't show that they're right.", "quantities": [{"quantity": "the threshold at 0 K of dissociative attachment, with the electron on what is lost, in eV", "methods_and_checks": ["A threshold is the least energy that an electron has to bring for the parts at rest, with no barrier or resonance calculated, and a negative one means that the step gives out energy. Single points in PySCF, in a triple-zeta basis with diffuse functions (quadruple zeta for CCSD(T)), on ωB97X-D3(BJ) structures, with a shared spin–orbit shift and, unless the value is vertical, zero-point energy. A member may never have been made. Each ion has the lowest form that any start reached. Other isomers weren't searched for, and may lie lower. Thresholds of attachment aren't checked against measurements."], "members": [{"member": "e⁻ + MoO2H → MoO2 + H⁻ (X = H)", "ωB97M-V": 2.27, "PBE0-D3(BJ)": 2.34, "r²SCAN-D4": 2.33, "B2GP-PLYP-D3(BJ)": 2.51, "CCSD(T)": 2.34}, {"member": "e⁻ + MoO2Me → MoO2 + CH3⁻ (X = Me)", "ωB97M-V": 2.94, "PBE0-D3(BJ)": 3.04, "r²SCAN-D4": 3.03, "B2GP-PLYP-D3(BJ)": 3.07, "CCSD(T)": 2.97}, {"member": "e⁻ + MoO2Et → MoO2 + C2H5⁻ (X = Et)", "note": "MoO2Et has 1 further Mo–H contact at a bonding distance (2.01 Å).", "ωB97M-V": 3.34, "PBE0-D3(BJ)": 3.46, "r²SCAN-D4": 3.44, "B2GP-PLYP-D3(BJ)": 3.47, "CCSD(T)": 3.38}, {"member": "e⁻ + MoO2F → MoO2 + F⁻ (X = F)", "ωB97M-V": 2.52, "PBE0-D3(BJ)": 2.52, "r²SCAN-D4": 2.65, "B2GP-PLYP-D3(BJ)": 2.52, "CCSD(T)": 2.57}, {"member": "e⁻ + MoO2Cl → MoO2 + Cl⁻ (X = Cl)", "ωB97M-V": 0.95, "PBE0-D3(BJ)": 1.0, "r²SCAN-D4": 1.06, "B2GP-PLYP-D3(BJ)": 1.12, "CCSD(T)": 1.08}, {"member": "e⁻ + MoO2Br → MoO2 + Br⁻ (X = Br)", "ωB97M-V": 0.59, "PBE0-D3(BJ)": 0.66, "r²SCAN-D4": 0.71, "B2GP-PLYP-D3(BJ)": 0.83, "CCSD(T)": 0.72}, {"member": "e⁻ + MoO2I → MoO2 + I⁻ (X = I)", "ωB97M-V": 0.14, "PBE0-D3(BJ)": 0.23, "r²SCAN-D4": 0.27, "B2GP-PLYP-D3(BJ)": 0.48, "CCSD(T)": 0.3}, {"member": "e⁻ + MoO2(NH2) → MoO2 + NH2⁻ (X = NH2, amido)", "ωB97M-V": 3.52, "PBE0-D3(BJ)": 3.59, "r²SCAN-D4": 3.59, "B2GP-PLYP-D3(BJ)": 3.58, "CCSD(T)": 3.54}, {"member": "e⁻ + MoO2(NMe2) → MoO2 + NMe2⁻ (X = NMe2, dimethylamido)", "ωB97M-V": 3.35, "PBE0-D3(BJ)": 3.39, "r²SCAN-D4": 3.38, "B2GP-PLYP-D3(BJ)": 3.55, "CCSD(T)": 3.52}, {"member": "e⁻ + MoO2(NEtMe) → MoO2 + NEtMe⁻ (X = NEtMe, ethylmethylamido)", "ωB97M-V": 3.26, "PBE0-D3(BJ)": 3.31, "r²SCAN-D4": 3.28, "B2GP-PLYP-D3(BJ)": 3.45, "CCSD(T)": 3.43}, {"member": "e⁻ + MoO2(NEt2) → MoO2 + NEt2⁻ (X = NEt2, diethylamido)", "ωB97M-V": 3.16, "PBE0-D3(BJ)": 3.21, "r²SCAN-D4": 3.17, "B2GP-PLYP-D3(BJ)": 3.37}, {"member": "e⁻ + MoO2(OH) → MoO2 + OH⁻ (X = OH, hydroxo)", "ωB97M-V": 3.15, "PBE0-D3(BJ)": 3.19, "r²SCAN-D4": 3.25, "B2GP-PLYP-D3(BJ)": 3.17, "CCSD(T)": 3.16}, {"member": "e⁻ + MoO2(OMe) → MoO2 + OCH3⁻ (X = OMe, methoxo)", "ωB97M-V": 2.91, "PBE0-D3(BJ)": 2.91, "r²SCAN-D4": 2.96, "B2GP-PLYP-D3(BJ)": 3.04, "CCSD(T)": 3.01}, {"member": "e⁻ + MoO2(OEt) → MoO2 + OEt⁻ (X = OEt, ethoxo)", "ωB97M-V": 2.84, "PBE0-D3(BJ)": 2.84, "r²SCAN-D4": 2.87, "B2GP-PLYP-D3(BJ)": 2.97, "CCSD(T)": 2.94}, {"member": "e⁻ + MoO2(OiPr) → MoO2 + OiPr⁻ (X = OiPr, isopropoxo)", "ωB97M-V": 2.79, "PBE0-D3(BJ)": 2.8, "r²SCAN-D4": 2.82, "B2GP-PLYP-D3(BJ)": 2.93, "CCSD(T)": 2.88}, {"member": "e⁻ + MoO2(acac) → MoO2 + acac⁻ (X = acac, acetylacetonato)", "ωB97M-V": 2.51, "PBE0-D3(BJ)": 2.48, "r²SCAN-D4": 2.45, "B2GP-PLYP-D3(BJ)": 2.57}, {"member": "e⁻ + MoO2(Me-amd) → MoO2 + Me-amd⁻ (X = Me-amd, N,N'-dimethylacetamidinato)", "ωB97M-V": 3.4, "PBE0-D3(BJ)": 3.45, "r²SCAN-D4": 3.32, "B2GP-PLYP-D3(BJ)": 3.52}], "agreement": {"margin": 0.05, "all methods": {"on_each_member's_sign": {"agree": 17, "disagree": 0}, "on_each_pair's_order": {"agree": 123, "disagree": 4, "too_close_to_tell": 9}}, "PBE0-D3(BJ) against ωB97M-V": {"on_each_member's_sign": {"agree": 17, "disagree": 0}, "on_each_pair's_order": {"agree": 129, "disagree": 0, "too_close_to_tell": 7}, "mean_difference": 0.0459, "mean_absolute_difference_as_percent_of_the_mean_size": 1.9, "mean_absolute_difference_in_changes_between_members_as_percent_of_their_mean_size": 4.3}, "r²SCAN-D4 against ωB97M-V": {"on_each_member's_sign": {"agree": 17, "disagree": 0}, "on_each_pair's_order": {"agree": 127, "disagree": 1, "too_close_to_tell": 8}, "mean_difference": 0.0553, "mean_absolute_difference_as_percent_of_the_mean_size": 2.8, "mean_absolute_difference_in_changes_between_members_as_percent_of_their_mean_size": 6.6}, "B2GP-PLYP-D3(BJ) against ωB97M-V": {"on_each_member's_sign": {"agree": 17, "disagree": 0}, "on_each_pair's_order": {"agree": 126, "disagree": 0, "too_close_to_tell": 10}, "mean_difference": 0.148, "mean_absolute_difference_as_percent_of_the_mean_size": 5.8, "mean_absolute_difference_in_changes_between_members_as_percent_of_their_mean_size": 9.3}, "CCSD(T) against ωB97M-V": {"on_each_member's_sign": {"agree": 14, "disagree": 0}, "on_each_pair's_order": {"agree": 85, "disagree": 0, "too_close_to_tell": 6}, "mean_difference": 0.0907, "mean_absolute_difference_as_percent_of_the_mean_size": 3.7, "mean_absolute_difference_in_changes_between_members_as_percent_of_their_mean_size": 5.7}}}, {"quantity": "the threshold at 0 K of dissociative ionisation, in eV", "methods_and_checks": ["A threshold is the least energy that an electron has to bring for the parts at rest, with no barrier or resonance calculated, and a negative one means that the step gives out energy. Single points in PySCF, in a triple-zeta basis with diffuse functions (quadruple zeta for CCSD(T)), on ωB97X-D3(BJ) structures, with a shared spin–orbit shift and, unless the value is vertical, zero-point energy. A member may never have been made. Each ion has the lowest form that any start reached. Other isomers weren't searched for, and may lie lower. The check that follows covers only the members that are marked as within it. On 16 measured thresholds of dissociative ionisation (of halomethanes, three hydrides and three carbonyls), ωB97M-V is off by a mean of 0.25 eV (2.1%), which passes the limit of 3% that was set beforehand, as do its trends."], "members": [{"member": "e⁻ + MoO2H → MoO2⁺ + H + 2 e⁻ (X = H)", "note": "In the reference determinant of B2GP-PLYP-D3(BJ), MoO2⁺ is a mixture of spins (⟨S²⟩ is 0.91, against 0.75 for a pure doublet), which makes B2GP-PLYP-D3(BJ) less sure.", "ωB97M-V": 11.66, "PBE0-D3(BJ)": 11.6, "r²SCAN-D4": 11.66, "B2GP-PLYP-D3(BJ)": 11.62, "CCSD(T)": 11.53}, {"member": "e⁻ + MoO2Me → MoO2⁺ + CH3 + 2 e⁻ (X = Me)", "note": "In the reference determinant of B2GP-PLYP-D3(BJ), MoO2⁺ is a mixture of spins (⟨S²⟩ is 0.91, against 0.75 for a pure doublet), which makes B2GP-PLYP-D3(BJ) less sure.", "ωB97M-V": 11.63, "PBE0-D3(BJ)": 11.65, "r²SCAN-D4": 11.55, "B2GP-PLYP-D3(BJ)": 11.63, "CCSD(T)": 11.48}, {"member": "e⁻ + MoO2Et → MoO2⁺ + C2H5 + 2 e⁻ (X = Et)", "note": "MoO2Et has 1 further Mo–H contact at a bonding distance (2.01 Å). In the reference determinant of B2GP-PLYP-D3(BJ), MoO2⁺ is a mixture of spins (⟨S²⟩ is 0.91, against 0.75 for a pure doublet), which makes B2GP-PLYP-D3(BJ) less sure.", "ωB97M-V": 11.73, "PBE0-D3(BJ)": 11.75, "r²SCAN-D4": 11.65, "B2GP-PLYP-D3(BJ)": 11.73, "CCSD(T)": 11.62}, {"member": "e⁻ + MoO2F → MoO2⁺ + F + 2 e⁻ (X = F)", "note": "In the reference determinant of B2GP-PLYP-D3(BJ), MoO2⁺ is a mixture of spins (⟨S²⟩ is 0.91, against 0.75 for a pure doublet), which makes B2GP-PLYP-D3(BJ) less sure.", "ωB97M-V": 14.49, "PBE0-D3(BJ)": 14.43, "r²SCAN-D4": 14.59, "B2GP-PLYP-D3(BJ)": 14.48, "CCSD(T)": 14.37}, {"member": "e⁻ + MoO2Cl → MoO2⁺ + Cl + 2 e⁻ (X = Cl)", "note": "In the reference determinant of B2GP-PLYP-D3(BJ), MoO2⁺ is a mixture of spins (⟨S²⟩ is 0.91, against 0.75 for a pure doublet), which makes B2GP-PLYP-D3(BJ) less sure.", "ωB97M-V": 13.17, "PBE0-D3(BJ)": 13.21, "r²SCAN-D4": 13.28, "B2GP-PLYP-D3(BJ)": 13.23, "CCSD(T)": 13.06}, {"member": "e⁻ + MoO2Br → MoO2⁺ + Br + 2 e⁻ (X = Br)", "note": "In the reference determinant of B2GP-PLYP-D3(BJ), MoO2⁺ is a mixture of spins (⟨S²⟩ is 0.91, against 0.75 for a pure doublet), which makes B2GP-PLYP-D3(BJ) less sure.", "ωB97M-V": 12.46, "PBE0-D3(BJ)": 12.6, "r²SCAN-D4": 12.68, "B2GP-PLYP-D3(BJ)": 12.66, "CCSD(T)": 12.44}, {"member": "e⁻ + MoO2I → MoO2⁺ + I + 2 e⁻ (X = I)", "note": "In the reference determinant of B2GP-PLYP-D3(BJ), MoO2⁺ is a mixture of spins (⟨S²⟩ is 0.91, against 0.75 for a pure doublet), which makes B2GP-PLYP-D3(BJ) less sure.", "ωB97M-V": 11.69, "PBE0-D3(BJ)": 11.89, "r²SCAN-D4": 11.92, "B2GP-PLYP-D3(BJ)": 11.99, "CCSD(T)": 11.71}, {"member": "e⁻ + MoO2(NH2) → MoO2⁺ + NH2 + 2 e⁻ (X = NH2, amido)", "note": "In the reference determinant of B2GP-PLYP-D3(BJ), MoO2⁺ is a mixture of spins (⟨S²⟩ is 0.91, against 0.75 for a pure doublet), which makes B2GP-PLYP-D3(BJ) less sure.", "ωB97M-V": 12.82, "PBE0-D3(BJ)": 12.81, "r²SCAN-D4": 12.77, "B2GP-PLYP-D3(BJ)": 12.83, "CCSD(T)": 12.72}, {"member": "e⁻ + MoO2(NMe2) → MoO2⁺ + NMe2 + 2 e⁻ (X = NMe2, dimethylamido)", "note": "In the reference determinant of B2GP-PLYP-D3(BJ), MoO2⁺ is a mixture of spins (⟨S²⟩ is 0.91, against 0.75 for a pure doublet), which makes B2GP-PLYP-D3(BJ) less sure.", "ωB97M-V": 12.45, "PBE0-D3(BJ)": 12.48, "r²SCAN-D4": 12.42, "B2GP-PLYP-D3(BJ)": 12.62, "CCSD(T)": 12.49}, {"member": "e⁻ + MoO2(NEtMe) → MoO2⁺ + NEtMe + 2 e⁻ (X = NEtMe, ethylmethylamido)", "note": "In the reference determinant of B2GP-PLYP-D3(BJ), MoO2⁺ is a mixture of spins (⟨S²⟩ is 0.91, against 0.75 for a pure doublet), which makes B2GP-PLYP-D3(BJ) less sure.", "ωB97M-V": 12.46, "PBE0-D3(BJ)": 12.48, "r²SCAN-D4": 12.43, "B2GP-PLYP-D3(BJ)": 12.62, "CCSD(T)": 12.52}, {"member": "e⁻ + MoO2(NEt2) → MoO2⁺ + NEt2 + 2 e⁻ (X = NEt2, diethylamido)", "note": "In the reference determinant of B2GP-PLYP-D3(BJ), MoO2⁺ is a mixture of spins (⟨S²⟩ is 0.91, against 0.75 for a pure doublet), which makes B2GP-PLYP-D3(BJ) less sure.", "ωB97M-V": 12.45, "PBE0-D3(BJ)": 12.48, "r²SCAN-D4": 12.42, "B2GP-PLYP-D3(BJ)": 12.64}, {"member": "e⁻ + MoO2(OH) → MoO2⁺ + OH + 2 e⁻ (X = OH, hydroxo)", "note": "In the reference determinant of B2GP-PLYP-D3(BJ), MoO2⁺ is a mixture of spins (⟨S²⟩ is 0.91, against 0.75 for a pure doublet), which makes B2GP-PLYP-D3(BJ) less sure.", "ωB97M-V": 13.48, "PBE0-D3(BJ)": 13.45, "r²SCAN-D4": 13.51, "B2GP-PLYP-D3(BJ)": 13.51, "CCSD(T)": 13.4}, {"member": "e⁻ + MoO2(OMe) → MoO2⁺ + OCH3 + 2 e⁻ (X = OMe, methoxo)", "note": "In the reference determinant of B2GP-PLYP-D3(BJ), MoO2⁺ is a mixture of spins (⟨S²⟩ is 0.91, against 0.75 for a pure doublet), which makes B2GP-PLYP-D3(BJ) less sure.", "ωB97M-V": 13.0, "PBE0-D3(BJ)": 12.97, "r²SCAN-D4": 12.99, "B2GP-PLYP-D3(BJ)": 13.15, "CCSD(T)": 13.01}, {"member": "e⁻ + MoO2(OEt) → MoO2⁺ + OEt + 2 e⁻ (X = OEt, ethoxo)", "note": "In the reference determinant of B2GP-PLYP-D3(BJ), MoO2⁺ is a mixture of spins (⟨S²⟩ is 0.91, against 0.75 for a pure doublet), which makes B2GP-PLYP-D3(BJ) less sure. OEt keeps 1 imaginary mode, of up to 64i cm⁻¹, which pushing the atoms that way didn't remove.", "ωB97M-V": 13.02, "PBE0-D3(BJ)": 12.99, "r²SCAN-D4": 13.02, "B2GP-PLYP-D3(BJ)": 13.18, "CCSD(T)": 13.06}, {"member": "e⁻ + MoO2(OiPr) → MoO2⁺ + OiPr + 2 e⁻ (X = OiPr, isopropoxo)", "note": "In the reference determinant of B2GP-PLYP-D3(BJ), MoO2⁺ is a mixture of spins (⟨S²⟩ is 0.91, against 0.75 for a pure doublet), which makes B2GP-PLYP-D3(BJ) less sure.", "ωB97M-V": 13.14, "PBE0-D3(BJ)": 13.12, "r²SCAN-D4": 13.14, "B2GP-PLYP-D3(BJ)": 13.31, "CCSD(T)": 13.18}, {"member": "e⁻ + MoO2(acac) → MoO2⁺ + acac + 2 e⁻ (X = acac, acetylacetonato)", "note": "In the reference determinant of B2GP-PLYP-D3(BJ), MoO2⁺ is a mixture of spins (⟨S²⟩ is 0.91, against 0.75 for a pure doublet), which makes B2GP-PLYP-D3(BJ) less sure.", "ωB97M-V": 13.85, "PBE0-D3(BJ)": 13.85, "r²SCAN-D4": 13.81, "B2GP-PLYP-D3(BJ)": 13.98}, {"member": "e⁻ + MoO2(Me-amd) → MoO2⁺ + Me-amd + 2 e⁻ (X = Me-amd, N,N'-dimethylacetamidinato)", "note": "In the reference determinant of B2GP-PLYP-D3(BJ), MoO2⁺ is a mixture of spins (⟨S²⟩ is 0.91, against 0.75 for a pure doublet), which makes B2GP-PLYP-D3(BJ) less sure.", "ωB97M-V": 13.72, "PBE0-D3(BJ)": 13.71, "r²SCAN-D4": 13.54, "B2GP-PLYP-D3(BJ)": 13.89}], "agreement": {"margin": 0.05, "all methods": {"on_each_member's_sign": {"agree": 17, "disagree": 0}, "on_each_pair's_order": {"agree": 121, "disagree": 2, "too_close_to_tell": 13}}, "PBE0-D3(BJ) against ωB97M-V": {"on_each_member's_sign": {"agree": 17, "disagree": 0}, "on_each_pair's_order": {"agree": 125, "disagree": 0, "too_close_to_tell": 11}, "mean_difference": 0.0147, "mean_absolute_difference_as_percent_of_the_mean_size": 0.3, "mean_absolute_difference_in_changes_between_members_as_percent_of_their_mean_size": 7.1}, "r²SCAN-D4 against ωB97M-V": {"on_each_member's_sign": {"agree": 17, "disagree": 0}, "on_each_pair's_order": {"agree": 123, "disagree": 0, "too_close_to_tell": 13}, "mean_difference": 0.00941, "mean_absolute_difference_as_percent_of_the_mean_size": 0.6, "mean_absolute_difference_in_changes_between_members_as_percent_of_their_mean_size": 11.8}, "B2GP-PLYP-D3(BJ) against ωB97M-V": {"on_each_member's_sign": {"agree": 17, "disagree": 0}, "on_each_pair's_order": {"agree": 124, "disagree": 0, "too_close_to_tell": 12}, "mean_difference": 0.109, "mean_absolute_difference_as_percent_of_the_mean_size": 0.9, "mean_absolute_difference_in_changes_between_members_as_percent_of_their_mean_size": 11.4}, "CCSD(T) against ωB97M-V": {"on_each_member's_sign": {"agree": 14, "disagree": 0}, "on_each_pair's_order": {"agree": 81, "disagree": 0, "too_close_to_tell": 10}, "mean_difference": -0.0436, "mean_absolute_difference_as_percent_of_the_mean_size": 0.6, "mean_absolute_difference_in_changes_between_members_as_percent_of_their_mean_size": 9.5}}}, {"quantity": "the threshold at 0 K of dissociative attachment, with the electron on what remains, in eV", "methods_and_checks": ["A threshold is the least energy that an electron has to bring for the parts at rest, with no barrier or resonance calculated, and a negative one means that the step gives out energy. Single points in PySCF, in a triple-zeta basis with diffuse functions (quadruple zeta for CCSD(T)), on ωB97X-D3(BJ) structures, with a shared spin–orbit shift and, unless the value is vertical, zero-point energy. A member may never have been made. Each ion has the lowest form that any start reached. Other isomers weren't searched for, and may lie lower. Thresholds of attachment aren't checked against measurements."], "members": [{"member": "e⁻ + MoO2H → MoO2⁻ + H (X = H)", "ωB97M-V": 0.94, "PBE0-D3(BJ)": 0.86, "r²SCAN-D4": 1.04, "B2GP-PLYP-D3(BJ)": 1.14, "CCSD(T)": 1.0}, {"member": "e⁻ + MoO2Me → MoO2⁻ + CH3 (X = Me)", "ωB97M-V": 0.91, "PBE0-D3(BJ)": 0.91, "r²SCAN-D4": 0.93, "B2GP-PLYP-D3(BJ)": 1.15, "CCSD(T)": 0.95}, {"member": "e⁻ + MoO2Et → MoO2⁻ + C2H5 (X = Et)", "note": "MoO2Et has 1 further Mo–H contact at a bonding distance (2.01 Å).", "ωB97M-V": 1.01, "PBE0-D3(BJ)": 1.01, "r²SCAN-D4": 1.03, "B2GP-PLYP-D3(BJ)": 1.26, "CCSD(T)": 1.09}, {"member": "e⁻ + MoO2F → MoO2⁻ + F (X = F)", "ωB97M-V": 3.77, "PBE0-D3(BJ)": 3.69, "r²SCAN-D4": 3.97, "B2GP-PLYP-D3(BJ)": 4.0, "CCSD(T)": 3.84}, {"member": "e⁻ + MoO2Cl → MoO2⁻ + Cl (X = Cl)", "ωB97M-V": 2.45, "PBE0-D3(BJ)": 2.47, "r²SCAN-D4": 2.67, "B2GP-PLYP-D3(BJ)": 2.75, "CCSD(T)": 2.53}, {"member": "e⁻ + MoO2Br → MoO2⁻ + Br (X = Br)", "ωB97M-V": 1.74, "PBE0-D3(BJ)": 1.86, "r²SCAN-D4": 2.07, "B2GP-PLYP-D3(BJ)": 2.19, "CCSD(T)": 1.91}, {"member": "e⁻ + MoO2I → MoO2⁻ + I (X = I)", "ωB97M-V": 0.98, "PBE0-D3(BJ)": 1.15, "r²SCAN-D4": 1.3, "B2GP-PLYP-D3(BJ)": 1.52, "CCSD(T)": 1.17}, {"member": "e⁻ + MoO2(NH2) → MoO2⁻ + NH2 (X = NH2, amido)", "ωB97M-V": 2.1, "PBE0-D3(BJ)": 2.07, "r²SCAN-D4": 2.15, "B2GP-PLYP-D3(BJ)": 2.36, "CCSD(T)": 2.19}, {"member": "e⁻ + MoO2(NMe2) → MoO2⁻ + NMe2 (X = NMe2, dimethylamido)", "ωB97M-V": 1.73, "PBE0-D3(BJ)": 1.74, "r²SCAN-D4": 1.81, "B2GP-PLYP-D3(BJ)": 2.14, "CCSD(T)": 1.96}, {"member": "e⁻ + MoO2(NEtMe) → MoO2⁻ + NEtMe (X = NEtMe, ethylmethylamido)", "ωB97M-V": 1.74, "PBE0-D3(BJ)": 1.74, "r²SCAN-D4": 1.82, "B2GP-PLYP-D3(BJ)": 2.15, "CCSD(T)": 1.99}, {"member": "e⁻ + MoO2(NEt2) → MoO2⁻ + NEt2 (X = NEt2, diethylamido)", "ωB97M-V": 1.73, "PBE0-D3(BJ)": 1.74, "r²SCAN-D4": 1.81, "B2GP-PLYP-D3(BJ)": 2.17}, {"member": "e⁻ + MoO2(OH) → MoO2⁻ + OH (X = OH, hydroxo)", "ωB97M-V": 2.77, "PBE0-D3(BJ)": 2.71, "r²SCAN-D4": 2.89, "B2GP-PLYP-D3(BJ)": 3.03, "CCSD(T)": 2.87}, {"member": "e⁻ + MoO2(OMe) → MoO2⁻ + OCH3 (X = OMe, methoxo)", "ωB97M-V": 2.28, "PBE0-D3(BJ)": 2.23, "r²SCAN-D4": 2.38, "B2GP-PLYP-D3(BJ)": 2.67, "CCSD(T)": 2.48}, {"member": "e⁻ + MoO2(OEt) → MoO2⁻ + OEt (X = OEt, ethoxo)", "note": "OEt keeps 1 imaginary mode, of up to 64i cm⁻¹, which pushing the atoms that way didn't remove.", "ωB97M-V": 2.3, "PBE0-D3(BJ)": 2.25, "r²SCAN-D4": 2.4, "B2GP-PLYP-D3(BJ)": 2.71, "CCSD(T)": 2.53}, {"member": "e⁻ + MoO2(OiPr) → MoO2⁻ + OiPr (X = OiPr, isopropoxo)", "ωB97M-V": 2.42, "PBE0-D3(BJ)": 2.38, "r²SCAN-D4": 2.52, "B2GP-PLYP-D3(BJ)": 2.83, "CCSD(T)": 2.64}, {"member": "e⁻ + MoO2(acac) → MoO2⁻ + acac (X = acac, acetylacetonato)", "ωB97M-V": 3.13, "PBE0-D3(BJ)": 3.11, "r²SCAN-D4": 3.19, "B2GP-PLYP-D3(BJ)": 3.5}, {"member": "e⁻ + MoO2(Me-amd) → MoO2⁻ + Me-amd (X = Me-amd, N,N'-dimethylacetamidinato)", "ωB97M-V": 3.0, "PBE0-D3(BJ)": 2.96, "r²SCAN-D4": 2.92, "B2GP-PLYP-D3(BJ)": 3.42}], "agreement": {"margin": 0.05, "all methods": {"on_each_member's_sign": {"agree": 17, "disagree": 0}, "on_each_pair's_order": {"agree": 121, "disagree": 2, "too_close_to_tell": 13}}, "PBE0-D3(BJ) against ωB97M-V": {"on_each_member's_sign": {"agree": 17, "disagree": 0}, "on_each_pair's_order": {"agree": 125, "disagree": 0, "too_close_to_tell": 11}, "mean_difference": -0.00706, "mean_absolute_difference_as_percent_of_the_mean_size": 2.2, "mean_absolute_difference_in_changes_between_members_as_percent_of_their_mean_size": 7.1}, "r²SCAN-D4 against ωB97M-V": {"on_each_member's_sign": {"agree": 17, "disagree": 0}, "on_each_pair's_order": {"agree": 123, "disagree": 0, "too_close_to_tell": 13}, "mean_difference": 0.112, "mean_absolute_difference_as_percent_of_the_mean_size": 5.9, "mean_absolute_difference_in_changes_between_members_as_percent_of_their_mean_size": 11.7}, "B2GP-PLYP-D3(BJ) against ωB97M-V": {"on_each_member's_sign": {"agree": 17, "disagree": 0}, "on_each_pair's_order": {"agree": 124, "disagree": 0, "too_close_to_tell": 12}, "mean_difference": 0.352, "mean_absolute_difference_as_percent_of_the_mean_size": 17.1, "mean_absolute_difference_in_changes_between_members_as_percent_of_their_mean_size": 11.6}, "CCSD(T) against ωB97M-V": {"on_each_member's_sign": {"agree": 14, "disagree": 0}, "on_each_pair's_order": {"agree": 81, "disagree": 0, "too_close_to_tell": 10}, "mean_difference": 0.144, "mean_absolute_difference_as_percent_of_the_mean_size": 7.4, "mean_absolute_difference_in_changes_between_members_as_percent_of_their_mean_size": 9.4}}}]}